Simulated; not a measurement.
{"formula": "KTl(SH)2", "space_group": "I4/m", "property": "relaxed structure and formation energy", "method": {"name": "r²SCAN", "program": "our DFT code", "known_error": "On compounds other than oxides and halides in our tests, it missed measured formation enthalpies by 0.06 eV per atom and volumes by 1.6% on average. Its competing phases and elements may have used any of our builds. Put on one zero, their energies agreed within 0.13 meV per atom in nine of ten, but about one magnetic run in fifty ended in another state."}, "notes": ["A learned potential took the relaxation's first steps, and DFT finished it. No distortion of lower symmetry was looked for, except any that an order of spins or orbitals brings, so the crystal may be unstable against one.", "The values with spin–orbit coupling rest on a further run, with no atom moved. All the others leave it out. In our tests on six compounds, our DFT code and VASP differed by 0.01 eV per atom on average in the coupling's effect on the formation energy.", "The hull is built from a list of measured and predicted phases of these elements, in the same method. Most of those were relaxed by a learned potential and then loosely by DFT, which in a few left the potential's cell as it was.", "Without spin–orbit coupling, which lowers free atoms of Tl, Pb, Bi and Po, the cohesive energy is too high.", "The formation energy leaves out zero-point energy, which matters with so much hydrogen.", "Our list of phases has no other structure of this formula, so none was compared.", "The gap in r²SCAN is typically 20 to 30% too narrow, by our tests.", "With spin–orbit coupling a gap in r²SCAN is usually too narrow, so it needn't be nearer the real one than the gap without."], "values": {"formation_energy_eV_per_atom": -0.601, "energy_above_hull_meV_per_atom": 10, "cohesive_energy_eV_per_atom": 2.85, "band_gap_eV": 2.38, "gap_is_direct": true, "least_direct_gap_eV": 2.38, "density_g_per_cm3": 4.05, "volume_Å3_per_atom": 21.18, "magnetic_order": "none", "formation_energy_with_spin_orbit_eV_per_atom": -0.577, "band_gap_with_spin_orbit_eV": 2.1, "least_direct_gap_with_spin_orbit_eV": 2.11, "dimensions_of_bonding": 3, "is_polar": false, "nearest_neighbours_Å": {"H–S": 1.35, "Tl–S": 3.17, "K–S": 3.24}, "neighbours": {"K": "8 S (4 at 3.24 and 4 at 3.72 Å) and 4 Tl at 3.82 Å [distorted KS₈ cube]", "Tl": "4 S at 3.17 Å, 1 Tl at 3.71 Å and 4 K at 3.82 Å", "H": "1 S at 1.35 Å, facing 1 S at 2.69 Å (S–H···S 176°)", "S": "1 H at 1.35 Å, 2 Tl at 3.17 Å and 4 K (2 at 3.24 and 2 at 3.72 Å)"}, "lowest_mixture_of_other_formulas": [{"formula": "KSH", "space_group": "P2_1/m", "share_of_atoms": 0.5, "formation_energy_eV_per_atom": -0.911, "structure_is_from": "the Materials Project"}, {"formula": "TlSH", "space_group": "Pbcm", "share_of_atoms": 0.5, "formation_energy_eV_per_atom": -0.31, "structure_is_from": "OQMD"}], "energy_above_that_mixture_meV_per_atom": 10}, "structure": {"cell": {"a": 7.62, "c": 8.756}, "sites": [["K", "4d", 0, 0.5, 0.25], ["Tl", "4e", 0, 0, 0.2121], ["H", "8h", 0.2552, 0.3849, 0], ["S", "8h", 0.2075, 0.7346, 0]], "relaxed_in": "r²SCAN", "before_relaxation": {"source": "a calculated one, made by putting other elements into a structure from the Materials Project or the Crystallography Open Database and relaxing it with the learned potential PET-OMat", "space_group": "I4/m", "cell": {"a": 7.848, "c": 8.989}, "sites": [["K", "4d", 0, 0.5, 0.25], ["Tl", "4e", 0, 0, 0.2033], ["H", "8h", 0.258, 0.3635, 0], ["S", "8h", 0.1911, 0.7276, 0]]}}, "notes_on_the_results": {"notes": ["Through its 4 S, Tl shares a face with 1 Tl. That count leaves out K.", "The formation energy is relative to bcc K, hcp Tl, H₂ molecules and orthorhombic S₈.", "No moments survive from a start with parallel spins.", "The band gap is direct, at the zone-boundary point k = (0, 0, 1). Here k is in the reciprocal axes of the conventional cell."]}, "run_times": {"relaxation_and_ground_state": ["Our DFT code, r²SCAN single point, 3 runs (12 atoms): from 4 s (3×3×3 k-mesh) to 18 s (45 k-points, spin-polarised) on 4 vCPUs, summing to 32 s.", "Our DFT code, r²SCAN relaxation (12 atoms, 45 k-points, 7 steps): 13 s on 4 vCPUs (AMD EPYC).", "Our DFT code, r²SCAN single point with band energies, 4 runs (12 atoms, 45 k-points): from 6 s (bands at 3 k-points) to 18 s (bands at 44 k-points) on 4 vCPUs, summing to 36 s.", "Our DFT code, r²SCAN+SOC single point with band energies, 2 runs (12 atoms, 3×3×3 k-mesh): 6 s (with a search for the band edges over many further k-points) and 7 s (bands at 10 k-points) on 16 vCPUs (AMD EPYC).", "Together these used 8.9 vCPU-minutes."]}}